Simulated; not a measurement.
{"formula": "Ba(ClO4)2", "space_group": "Fddd", "property": "effective masses", "method": {"name": "r²SCAN without spin–orbit coupling or phonons, as the bare bands' conductivity masses, averaged over each edge's carriers at 300 K", "program": "The DFT code and BoltzTraP2 26.3.1", "known_error": "We have no test on bands as narrow as its holes', whose masses depend strongly on the functional, and whose real carriers often hop as small polarons, while in our tests the electrons' masses of 12 semiconductors were 8% off HSE06's."}, "notes": ["A carrier's mass is the harmonic mean over directions.", "The distance to the next band is the least at one k-point, among the states within 0.1 eV of the edge.", "Values are capped at 50 mₑ. A heavier mass is only rough, and the interpolation's noise can make it far too light.", "The remaining notes are on the crystal's structure and ground state.", "The gap in r²SCAN is typically 20 to 30% too narrow, by our tests."], "values": {"electron_mass_mₑ": 0.69, "electron_masses_by_direction_mₑ": {"along c": 0.62, "along a": 0.67, "along b": 0.79}, "electron_density_of_states_mass_mₑ": 0.65, "effective_density_of_conduction_states_at_300_K_per_cm3": 1.3e+19, "conduction_bottom_at": "Γ", "distance_to_the_next_conduction_band_eV": 0.12, "hole_mass_mₑ": 8.4, "hole_masses_by_direction_mₑ": {"along b": 5.3, "along a": 6.2, "along c": "over 50"}, "hole_density_of_states_mass_mₑ": 12, "effective_density_of_valence_states_at_300_K_per_cm3": 9.9e+20, "valence_top_at": "Γ", "distance_to_the_next_valence_band_eV": 0.0}, "structure": {"origin_choice": 2, "cell": {"a": 7.28, "b": 11.703, "c": 14.398}, "sites": [["Ba", "8a", 0.125, 0.125, 0.125], ["Cl", "16f", 0.125, 0.4283, 0.125], ["O", "32h", 0.0318, 0.2478, 0.8557], ["O", "32h", 0.0877, 0.3534, 0.2042]], "relaxed_in": "r²SCAN", "starting_structure": "a measured one from the Crystallography Open Database"}, "ground_state": {"method": "r²SCAN", "program": "dft", "energy_above_hull_meV_per_atom": 81, "magnetic_order": "none"}, "notes_on_the_results": {"notes": ["Holes, whose edge lies at Γ: 5.31 mₑ along b, 6.24 along a and 120 along c, with a harmonic mean of 8.40. Their density-of-states mass, with all bands and valleys, is 11.6 mₑ. At the edge's own wavevector, the next band lies 0.02 eV lower. Among the states within 0.1 eV of the edge, that vertical distance falls to zero."]}, "run_times": {"this_property": ["r²SCAN single point with band energies, 5 runs (22 atoms, 32 k-points): from 7 s (bands at 42 k-points) to 32 s (bands at 320 k-points) on 16 vCPUs (AMD EPYC), summing to 1.8 min.", "BoltzTraP2, band interpolation and Boltzmann transport (22 atoms, 13 bands, 466 irreducible k-points): 7 s on 4 vCPUs (AMD EPYC).", "Together these used 30 vCPU-minutes."]}}